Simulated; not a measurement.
{"formula": "ZrNi5", "space_group": "F-43m", "property": "sound speeds, the Debye temperature, and rough estimates of the thermal conductivity", "method": {"name": "Christoffel's equation for sound, starting from the crystal as relaxed in r²SCAN+D3", "program": "dft", "run_in": "r²SCAN+D3", "by_quantity": ["Debye temperature, longitudinal speed of sound, transverse speed of sound: r²SCAN+D3, from the elastic constants"], "in_general": "The elastic constants, from strained cells in the ground state's own method, give the speeds and the Debye temperature. Cahill's model gives the conductivity of a glass, and Slack's formula a rough one for the crystal, with no scattering calculated and the anharmonicity guessed from Poisson's ratio. In our test on 51 measured crystals, with r²SCAN's elastic constants, Slack's was typically off by a factor of 2.6, either way. The ground state's own program gives the stresses. Our own scripts fit the elastic constants to them, and apply the published formulas."}, "values": {"longitudinal_sound_speed_of_a_polycrystal_in_km/s": 6.19, "shear_sound_speed_of_a_polycrystal_in_km/s": 3.39, "Debye_mean_of_the_sound_speeds_in_km/s": 3.78, "highest_sound_speed_in_any_direction_in_km/s": 6.3, "lowest_sound_speed_in_any_direction_in_km/s": 3.18, "acoustic_impedance_of_a_polycrystal_in_MRayl": 54.7, "Debye_temperature_from_the_elastic_constants_in_K": 491, "least_lattice_thermal_conductivity_at_300_K_by_Cahill's_model_in_W/(m_K)": 1.16, "lattice_thermal_conductivity_at_300_K_by_Slack's_formula_in_W/(m_K)": null}, "structure": {"cell": {"a": 6.614}, "sites": [["Zr", "4a", 0, 0, 0], ["Ni", "4c", 0.25, 0.25, 0.25], ["Ni", "16e", 0.6236, 0.6236, 0.6236]], "relaxed_in": "r²SCAN+D3", "starting_structure": "a calculated one from the Materials Project"}, "notes_on_the_results": {"notes": ["Sound, from the elastic constants by the DFT code's r²SCAN+D3: in a polycrystal 6.19 km/s lengthwise and 3.39 in shear, from a bulk modulus of 203 GPa, a shear modulus of 102 GPa and a density of 8.83 g/cm³. Its acoustic impedance is 54.7 MRayl.", "The three waves' speeds in km/s are 6.04, 3.54 and 3.54 along a. Over all directions they range from 3.18 to 6.30.", "Debye temperature: 491 K, from a mean speed of 3.78 km/s, which is over the single crystal's directions and weights the slowest waves most.", "Cahill's model gives 1.16 W/(m K) at 300 K for the conductivity that its lattice would have as a glass, which is roughly the least that it could have.", "In r²SCAN+D3 it is a metal, whose electrons carry and scatter heat, so Slack's estimate is left out."]}, "run_times": {"this_calculation": ["r²SCAN+D3 relaxation in a fixed cell for the elastic constants, 3 runs (6 atoms, 15×15×15 k-mesh, spin-polarised): from 82 s (3 steps) to 9.1 min (4 steps) on 16 vCPUs, summing to 15 min."]}}